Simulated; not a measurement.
{"formula": "Ti8ON3", "space_group": "C2/m", "property": "relaxed structure and formation energy", "method": {"name": "r²SCAN", "program": "dft", "known_error": "On compounds other than oxides and halides in our tests, it missed measured formation enthalpies by 0.06 eV per atom and volumes by 1.6% on average. Its competing phases and elements may have used one too. Put on one zero, their energies agreed within 0.13 meV per atom in nine of ten, but about one magnetic run in fifty ended in another state."}, "notes": ["A learned potential took the relaxation's first steps, and DFT finished it. No distortion of lower symmetry was looked for, except any that an order of spins or orbitals brings, so the crystal may be unstable against one.", "The hull is built from a list of measured and predicted phases of these elements, in the same method. Most of those were relaxed by a learned potential and then loosely by DFT, which in a few left the potential's cell as it was.", "In our tests the cohesive energies of 22 transition metals missed by 0.4 eV per atom on average, and a compound carries its elements' errors in proportion.", "The states at the Fermi level are averaged over about 0.1 eV.", "A label such as Ti1 counts that element's sites, in the structure's order.", "The formation energy is relative to ω-Ti (lower in r²SCAN than its usual form), O₂ molecules and N₂ molecules.", "Our list of phases has no other structure of this formula, so none was compared."], "values": {"formation_energy_eV_per_atom": -1.57, "energy_above_hull_meV_per_atom": 20, "cohesive_energy_eV_per_atom": 6.13, "band_gap_eV": 0.0, "states_at_fermi_level_per_eV_per_atom": 0.86, "unenhanced_sommerfeld_coefficient_mJ_per_K2_per_mol_of_atoms": 2.04, "density_g_per_cm3": 4.97, "volume_Å3_per_atom": 12.27, "magnetic_order": "none", "dimensions_of_bonding": 3, "is_polar": false, "nearest_neighbours_Å": {"Ti–N": 2.09, "Ti–O": 2.12}, "neighbours": {"Ti1": "3 N at 2.09 Å and 12 Ti at 2.93 to 2.99 Å", "Ti2": "2 N at 2.09 Å, 1 O at 2.12 Å and 12 Ti at 2.89 to 3.03 Å", "Ti3": "2 N at 2.09 Å, 1 O at 2.12 Å and 12 Ti at 2.92 to 3.03 Å", "O": "6 Ti at 2.12 Å [OTi₆ octahedron]", "N1": "6 Ti at 2.09 Å [NTi₆ octahedron]", "N2": "6 Ti at 2.09 Å [NTi₆ octahedron]"}, "lowest_mixture_of_other_formulas": [{"formula": "Ti2N", "space_group": "P4_2/mnm", "share_of_atoms": 0.75, "formation_energy_eV_per_atom": -1.458, "structure_is_from": "the Materials Project"}, {"formula": "Ti2O", "space_group": "Pnnm", "share_of_atoms": 0.25, "formation_energy_eV_per_atom": -1.986, "structure_is_by_analogy": true}], "energy_above_that_mixture_meV_per_atom": 20}, "structure": {"cell": {"a": 9.54, "b": 5.97, "c": 7.042, "beta": 132.74}, "sites": [["Ti", "4i", 0.2097, 0, 0.6662], ["Ti", "4i", 0.2956, 0, 0.3384], ["Ti", "8j", 0.042, 0.2536, 0.8311], ["O", "2a", 0, 0, 0], ["N", "2b", 0, 0.5, 0], ["N", "4f", 0.25, 0.25, 0.5]], "relaxed_in": "r²SCAN", "before_relaxation": {"source": "a calculated one from the Alexandria database", "space_group": "C2/m", "cell": {"a": 9.588, "b": 6.068, "c": 6.768, "beta": 130.82}, "sites": [["Ti", "4i", 0.2189, 0, 0.6841], ["Ti", "4i", 0.2865, 0, 0.3214], ["Ti", "8j", 0.0319, 0.2542, 0.8133], ["O", "2a", 0, 0, 0], ["N", "2b", 0, 0.5, 0], ["N", "4f", 0.25, 0.25, 0.5]]}}, "notes_on_the_results": {"notes": ["The relaxed crystal is itself among the listed phases, one from Alexandria.", "No lower state came from starting with parallel or opposed spins."]}, "run_times": {"relaxation_and_ground_state": ["The learned potential PET-MAD, first guess at the structure, which DFT may not use (12 atoms): 13 s on 4 vCPUs (AMD EPYC).", "r²SCAN single point, 6 runs (12 atoms): from 8 s (4×4×4 k-mesh, spin-polarised) to 33 s (648 k-points) on 4 vCPUs, summing to 2.1 min.", "r²SCAN single point, 7 runs (12 atoms, 245 k-points, spin-polarised, light settings): 14 to 22 s each on 16 vCPUs, summing to 2.0 min.", "r²SCAN relaxation, 2 runs (12 atoms): 16 s (256 k-points, 5 steps) and 85 s (648 k-points, 4 steps) on 4 vCPUs.", "r²SCAN single point with band energies (12 atoms, 320 k-points, bands at 403 k-points): 53 s on 4 vCPUs (Intel Xeon 6975P-C).", "Together these used 52 vCPU-minutes."]}}